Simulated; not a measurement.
{"formula": "Ni2H", "space_group": "P-3m1", "property": "Bader charges", "method": {"name": "r²SCAN, with Bader's analysis of the density", "program": "our DFT code", "known_error": "In our tests on over 100 crystals, our DFT code's and VASP's mean charges of an element differed by 0.01 e in the median, and by about 0.3 e at most, in perchlorates, where our DFT code's match a calculation with all the electrons."}, "notes": ["A Bader charge is not an oxidation state: in a salt it's usually smaller, and in an alloy it also counts how the atoms share the space.", "Our own script averages the atoms' charges, and gives any maximum of the density on a bond between two like atoms of a non-metal or metalloid to those atoms.", "Electrons between the atoms, as in an electride, count as an atom's unless the density has a maximum there."], "caution": "The crystal's structure or ground state is in some doubt; see the notes after the results.", "structure": {"cell": {"a": 2.517, "c": 4.199}, "sites": [["Ni", "2d", "1/3", "2/3", 0.2605], ["H", "1a", 0, 0, 0]], "relaxed_in": "r²SCAN", "starting_structure": "a calculated one from the Materials Project"}, "values": {"mean_charges_e": {"Ni": 0.13, "H": -0.26}, "mean_basin_volumes_Å3": {"Ni": 10.1, "H": 2.9}}, "ground_state": {"method": "r²SCAN", "program": "our DFT code", "energy_above_hull_meV_per_atom": 43, "magnetic_order": "antiferromagnetic"}, "notes_on_the_results": {"notes": ["The remaining notes are on the crystal's structure and ground state.", "DFT often gives a metal weak moments that the real one lacks, so this one's may not be real."]}, "run_times": {"this_property": ["Our DFT code, r²SCAN single point with Bader charges (6 atoms, 5,408 k-points, spin-polarised): 18 s on 16 vCPUs (AMD EPYC)."]}}